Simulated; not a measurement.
{"formula": "In12GeBi3", "space_group": "P4/mmm", "property": "orbital make-up of the electronic states", "method": {"name": "r²SCAN, with Löwdin's projections of the states", "program": "our DFT code", "known_error": "In our tests on 61 crystals, our DFT code and VASP agreed within 0.05 eV on a centre and 1 point on a share nine times in ten, but another choice of orbitals often changes a share by 10 to 60% of itself, and typically moves a centre by 0.1 eV, or by 0.3 for an early metal's d and 0.7 for a metal's p."}, "notes": ["Our DFT code projects the states on free atoms' orbitals, made orthogonal by Löwdin's method, and our own script averages over energy, so counts and shares are approximate.", "A shell's centre is the mean energy of the middle 80% of its filled states, over all its element's atoms, and its marks are the means around their 10% and 90% points. Its count includes its share of the bonds, so a formally empty shell has one too.", "Energies are from the Fermi level, and states are counted down to −17 eV. A shell may have gaps between its marks, so its centre is a mean and needn't be a level. Weight in a distant band can pull a mark far out, and the centre too.", "Densities of states are of both spins, and are converged to about 5%, except beside narrow peaks and in dips. Those at the Fermi level are averaged over about 0.1 eV, so beside a steep edge they take in its tail.", "The rest of the states lies in shells that aren't named, such as most elements' outer s, or in no orbital, as between the atoms.", "These states are calculated without spin–orbit coupling, which would split Bi 6p and In 5p."], "structure": {"cell": {"a": 5.015, "c": 17.321}, "sites": [["In", "1a", 0, 0, 0], ["In", "1b", 0, 0, 0.5], ["In", "2g", 0, 0, 0.2437], ["In", "4i", 0, 0.5, 0.1121], ["In", "4i", 0, 0.5, 0.3708], ["Ge", "1c", 0.5, 0.5, 0], ["Bi", "1d", 0.5, 0.5, 0.5], ["Bi", "2h", 0.5, 0.5, 0.2397]], "relaxed_in": "r²SCAN", "starting_structure": "a calculated one from the Alexandria database"}, "values": {"filled_shells": {"In 5s": {"electrons_per_atom": 1.4, "centre_eV": -4.4, "lower_mark_eV": -7.7, "upper_mark_eV": -0.9}, "In 5p": {"electrons_per_atom": 1.6, "centre_eV": -3.71, "lower_mark_eV": null, "upper_mark_eV": -0.7}, "Ge 4s": {"electrons_per_atom": 1.7, "centre_eV": -7.51, "lower_mark_eV": -9.8, "upper_mark_eV": -2.8}, "Ge 4p": {"electrons_per_atom": 2.4, "centre_eV": -2.7, "lower_mark_eV": -6.8, "upper_mark_eV": -0.3}, "Bi 6s": {"electrons_per_atom": 1.8, "centre_eV": -10.6, "lower_mark_eV": -11.8, "upper_mark_eV": -4.5}, "Bi 6p": {"electrons_per_atom": 3.0, "centre_eV": -2.73, "lower_mark_eV": -6.5, "upper_mark_eV": -0.5}}, "states_at_the_fermi_level_per_eV_per_atom": 0.49, "mean_states_per_eV_per_atom_in_ranges_from_the_fermi_level": {"−1.5 to 0 eV": 0.48, "−0.3 to 0 eV": 0.47, "0 to 0.3 eV": 0.43, "0 to 1.5 eV": 0.47}, "shares_at_the_fermi_level_percent": {"In 5p": 42, "In 5s": 23, "Bi 6p": 22, "Ge 4p": 9, "Bi 6s": 2, "Ge 4s": 1, "the rest": 3}, "states_at_the_fermi_level_per_eV_per_atom_of_its_element": {"In 5s": 0.15, "In 5p": 0.27, "Ge 4s": 0.053, "Ge 4p": 0.68, "Bi 6s": 0.047, "Bi 6p": 0.57}}, "ground_state": {"method": "r²SCAN", "program": "our DFT code", "energy_above_hull_meV_per_atom": 106, "magnetic_order": "none"}, "notes_on_the_results": {"notes": ["Part of In 5p lies far down, among the s bands, which pull its lower mark down to −9.4 eV, so that isn't given as a value.", "Within 1.5 eV of the Fermi level the density of states, per eV and atom and averaged over about 0.1 eV, is highest (0.54) at +0.65 eV. Within 1.5 eV of the Fermi level it is lowest (0.41) at +0.25 eV."]}, "run_times": {"this_property": ["Our DFT code, r²SCAN single point with density of states (16 atoms, 147 k-points, 676-point k-mesh for the density of states): 90 s on 16 vCPUs (Intel Xeon)."]}}